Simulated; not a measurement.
{"formula": "GaN", "space_group": "P6_3mc", "property": "a dopant's or impurity's charge states, levels and formation energy", "of": {"defect": "Li on Ga's site"}, "series": ["Guests on Ga's site in GaN (P6_3mc)", "Li on Ga's site in different crystals"], "results": {"r²SCAN": {"method": {"name": "r²SCAN supercell at one k-point, searched from several starting structures in PBEsol, corrected for its size, and set against HSE06's band edges, with the energies of the states that are stable or nearly so from a larger supercell of 140 atoms", "program": "VASP 6.6.1 for the supercells and the alignment of the band edges, and our DFT code for the host's permittivities, gap in HSE06 and competing phases, with our own scripts for the search, the relaxations and the size correction", "known_error": "As it's run here, against 16 measured levels of s and p elements on a site (12 in Si or Ge), this method was 0.09 eV off on average, or 7% of the gap (34% at worst), where guessing mid-gap is 31% off. That passed our mark. It gave no value for 2 more. The tests of the method as it's run here weren't blind: the calculation, and our rules for which values count, were refined after results on those cases had been seen, though nothing was fitted to them. Localised holes have come out as much as 0.8 eV too deep, which for Zn in Ga₂O₃ was 108% of the measured depth. Formation energies were checked only for 8 interstitial 3d metals in Si, and were 0.43 eV (16%) from measured ones on average, and mostly too low.", "formation_energies": "They are VASP's, all raised by 0.03 eV, which is our DFT code's difference from it on single points at a charge of −2, each with its own elements. That is because VASP's PAW files here are lighter."}, "values": {"host_band_gap_in_HSE06_eV": 3.21, "stable_charges": [0, -1, -2], "further_charges_may_be_stable": true, "transition_levels": [{"charges": "0/-1", "above_valence_band_eV": null, "below_conduction_band_eV": null}, {"charges": "-1/-2", "rests_on": "the carrier's orbital in the distorted cell without it, which avoids self-interaction", "above_valence_band_eV": 1.31, "below_conduction_band_eV": 1.9, "kind": "hole localised at the defect"}], "formation_energy_with_fermi_level_at_valence_band_top_eV": {"0": null, "-1": 5.08, "-2": 6.39}, "formation_energy_with_fermi_level_in_mid_gap_eV": 3.18, "growth_for_these_energies": {"favours_the_defect": "most", "chemical_potentials_from_elements_at_0_K_eV": {"Li": -0.55, "Ga": -0.27}, "in_equilibrium_with": ["N₂ gas at 1000 K and 1 bar", "solid Li₃GaN₂ from the Materials Project"]}, "unpaired_electrons": {"0": 2, "-1": 1, "-2": 0}}, "bader_charges": {"method": "Bader's partition of r²SCAN's density in our DFT code, on VASP's structures and spins, in units of e. They are usually much smaller than formal charges.", "by_the_cell's_charge": {"0": {"guest": 0.88, "atom_that_it_replaces": 1.67, "nearest_neighbours": [{"element": "N", "count": 4, "mean_charge": -1.56, "in_the_perfect_crystal": -1.67}]}, "−2": {"guest": 0.87, "atom_that_it_replaces": 1.67, "nearest_neighbours": [{"element": "N", "count": 4, "mean_charge": -1.72, "in_the_perfect_crystal": -1.67}]}}}, "second_code": {"method": "Our DFT code repeated the stable states in r²SCAN as single points on VASP's structures and spins, with its own PAW files and its own energies of the elements. It then searched each for a lower electronic state, with the spin free and the atoms held. The structures, the band edges, any change in a larger supercell and any hydrogen-like estimate are taken from the first calculation, so those aren't checked. For a localised carrier only the closed shell at its structure was repeated, since its energy is taken from that.", "levels_above_valence_band": {"(−1/−2)": {"VASP_eV": 1.31, "dft_eV": 1.31, "difference_as_percent_of_the_gap": 0.1}}, "formation_energy_from_the_elements_in_mid_gap": {"VASP_eV": 2.87, "dft_eV": 2.9, "difference_as_percent": 0.9}, "search_by_charge": {"0": "It found no state more than 0.05 eV lower.", "−2": "It found no state more than 0.05 eV lower."}}}, "HSE06": {"method": {"name": "HSE06 supercell at one k-point, with the atoms relaxed from where r²SCAN left them after a search in PBEsol, and corrected for its size, with r²SCAN's changes of energy in a larger supercell of 140 atoms", "program": "Our DFT code, after the semilocal runs in VASP 6.6.1, with our own scripts for the search, the relaxations and the size correction", "known_error": "As it's run here, against 18 measured levels of s and p elements on a site (13 in Si or Ge), this method was 0.08 eV off on average, or 9% of the gap (36% at worst), and mostly too high, where guessing mid-gap is 32% off. That passed our mark. The tests of the method as it's run here weren't blind: the calculation, and our rules for which values count, were refined after results on those cases had been seen, though nothing was fitted to them. It usually binds a localised hole less deeply than the study in r²SCAN does."}, "values": {"host_band_gap_eV": 3.21, "stable_charges": null, "transition_levels": [{"charges": "0/-1", "above_valence_band_eV": null, "below_conduction_band_eV": null}, {"charges": "-1/-2", "above_valence_band_eV": 1.07, "below_conduction_band_eV": 2.14}], "capture_of_a_carrier": {"charge_before": -1, "captures": "electron", "zero_phonon_line_eV": 2.14, "relaxation_energy_eV": 0.65, "mean_phonon_energy_meV": 56, "huang_rhys_factor": 11.6, "classical_barrier_to_nonradiative_capture_eV": 0.85, "emission_peak_if_radiative_eV": 1.49, "emission_width_at_300_K_eV": 0.51}}}, "DD-RSH-CAM": {"method": {"name": "DD-RSH-CAM supercell at one k-point, with the atoms relaxed from where r²SCAN left them after a search in PBEsol, and corrected for its size, with r²SCAN's changes of energy in a larger supercell of 140 atoms", "program": "Our DFT code, after the semilocal runs in VASP 6.6.1, with our own scripts for the search, the relaxations and the size correction", "known_error": "As it's run here, against 16 measured levels of s and p elements on a site (13 in Si or Ge), this method was 0.10 eV off on average, or 10% of the gap (42% at worst), and mostly too high, where guessing mid-gap is 31% off. That passed our mark. It gave no value for 2 more. The tests of the method as it's run here weren't blind: the calculation, and our rules for which values count, were refined after results on those cases had been seen, though nothing was fitted to them. Localised holes have come out over 1 eV too deep, which for Li in MgO is over 150% of the measured depth."}, "values": {"host_band_gap_eV": 3.63, "stable_charges": null, "transition_levels": [{"charges": "0/-1", "above_valence_band_eV": null, "below_conduction_band_eV": null}, {"charges": "-1/-2", "above_valence_band_eV": 1.56, "below_conduction_band_eV": 2.07}], "capture_of_a_carrier": {"charge_before": -1, "captures": "electron", "zero_phonon_line_eV": 2.07, "relaxation_energy_eV": 0.76, "mean_phonon_energy_meV": 55, "huang_rhys_factor": 13.9, "classical_barrier_to_nonradiative_capture_eV": 0.56, "emission_peak_if_radiative_eV": 1.31, "emission_width_at_300_K_eV": 0.54}}}}, "agreement": "This defect has no settled list of stable charges in HSE06 or DD-RSH-CAM, so the functionals aren't compared on those, or on whether it has donor or acceptor levels. The one level that can be compared is (−1/−2): r²SCAN, HSE06 and DD-RSH-CAM put it 41%, 33% and 43% of the way up their gaps, and differ by 10% of the gap. Levels that aren't settled in r²SCAN, HSE06 and DD-RSH-CAM are left out of this comparison, and may differ more. These results aren't independent: the hybrids start from r²SCAN's structures and spins, or from each other's, and try no other charge, and r²SCAN takes HSE06's band edges.", "formation_energy_from_the_elements_in_mid_gap": {"about": "The guest comes from its element at 0 K, and any atom that it replaces returns to its own, so no compound limits their chemical potentials. The Fermi level is in the middle of HSE06's gap, and each method has its own lowest charge there. The elements have r²SCAN's structures and magnetic orders in each method, but for weak moments and moves worth under 0.05 eV, and any change that r²SCAN found in a larger supercell is added in each. Unless it's noted otherwise, the r²SCAN and rev-vdW-DF2 values are VASP's, shifted by our DFT code's difference from it on single points in r²SCAN. The HSE06 value comes from the same code and supercells as its levels, with no dispersion forces. The rev-vdW-DF2 value comes from single points in VASP on r²SCAN's structures and spins, at each charge within 0.5 eV of the lowest in r²SCAN. HSE06's and rev-vdW-DF2's formation energies haven't been checked against measurements.", "r²SCAN": {"program": "VASP, shifted towards our DFT code", "charge": -2, "energy_eV": 2.9}, "HSE06": {"no_value": "It isn't settled in this method."}, "rev-vdW-DF2": {"program": "VASP, shifted towards our DFT code", "charge": -2, "energy_eV": 2.62}, "agreement": {"on_the_sign": "they agree", "spread_eV": 0.28, "spread_as_percent_of_the_mean_size": 10}}, "explaining_quantities": {"about": "These are for the first supercell, and the charges that came out stable, except those whose energy is only an estimate. Each functional relaxes from the last one's structure, and stops once it's predicted to gain under 8 meV more (16 in r²SCAN, after its first step), so distances may be a few hundredths of an Å off its own minimum, or still the last one's. One k-point can split bonds that should be equal, by as much as 6% for a soft centre in a narrow gap, and so a splitting of that size doesn't show a real distortion. A guest's move off its site may be false too. Orbitals are Kohn–Sham ones at the supercell's one k-point, which misses the band edges, and count from that functional's own valence-band top with no correction for the cell's charge, so they aren't transition levels. The nearest atoms needn't all be bonded.", "host_band_edges_on_r²SCAN's_structure_with_the_mean_potentials_aligned": {"r²SCAN": {"valence_band_top_eV": 0.0, "conduction_band_bottom_eV": 2.33}, "HSE06": {"valence_band_top_eV": -0.56, "conduction_band_bottom_eV": 2.65}}, "host_static_permittivity_in_r²SCAN_principal_values": [9.6, 9.6, 10.6], "r²SCAN": {"moments_and_shares": "within VASP's atomic spheres", "nearest_atoms_of_the_replaced_atom_Å": {"N": [1.95, 1.95, 1.95, 1.95]}, "by_charge": {"0": {"is_settled": false, "nearest_atoms_Å": {"N": [2.01, 2.01, 2.04, 2.08]}, "guest_off_its_site_Å": 0.03, "largest_move_of_a_host_atom_Å": 0.11, "the_cell's_moment_μB": 2, "moment_on_the_guest_μB": 0.03, "highest_filled_orbital": {"eV": -0.14, "percent_on_the_guest": 0}, "lowest_empty_orbital": {"eV": 0.16, "percent_on_the_guest": 3}}, "-1": {"nearest_atoms_Å": {"N": [1.96, 1.96, 1.97, 2.3]}, "guest_off_its_site_Å": 0.16, "largest_move_of_a_host_atom_Å": 0.19, "percent_of_the_trapped_carrier_on_the_guest": 2}, "-2": {"nearest_atoms_Å": {"N": [1.99, 1.99, 2.0, 2.01]}, "guest_off_its_site_Å": 0.01, "largest_move_of_a_host_atom_Å": 0.06, "the_cell's_moment_μB": 0, "highest_filled_orbital": {"eV": 0.44, "percent_on_the_guest": 3}, "lowest_empty_orbital": {"eV": 3.51, "percent_on_the_guest": 0}}}}, "HSE06": {"moments_and_shares": "Hirshfeld's and Voronoi's, in our DFT code", "nearest_atoms_of_the_replaced_atom_Å": {"N": [1.95, 1.95, 1.95, 1.95]}, "by_charge": {"0": {"is_settled": false, "nearest_atoms_Å": {"N": [1.97, 2.04, 2.16, 2.16]}, "guest_off_its_site_Å": 0.06, "largest_move_of_a_host_atom_Å": 0.2, "the_cell's_moment_μB": 2, "moment_on_the_guest_μB": 0.04, "highest_filled_orbital": {"eV": -0.13, "percent_on_the_guest": 4}, "lowest_empty_orbital": {"eV": 0.96, "percent_on_the_guest": 6}}, "-1": {"is_settled": false, "nearest_atoms_Å": {"N": [1.97, 1.97, 1.97, 2.32]}, "guest_off_its_site_Å": 0.17, "largest_move_of_a_host_atom_Å": 0.2, "the_cell's_moment_μB": 1, "moment_on_the_guest_μB": 0.02, "highest_filled_orbital": {"eV": 0.08, "percent_on_the_guest": 4}, "lowest_empty_orbital": {"eV": 1.54, "percent_on_the_guest": 4}}, "-2": {"is_settled": false, "nearest_atoms_Å": {"N": [2.0, 2.01, 2.02, 2.03]}, "guest_off_its_site_Å": 0.01, "largest_move_of_a_host_atom_Å": 0.08, "the_cell's_moment_μB": 0, "highest_filled_orbital": {"eV": 0.37, "percent_on_the_guest": 4}, "lowest_empty_orbital": {"eV": 4.4, "percent_on_the_guest": 0}}}}, "DD-RSH-CAM": {"moments_and_shares": "Hirshfeld's and Voronoi's, in our DFT code", "nearest_atoms_of_the_replaced_atom_Å": {"N": [1.94, 1.95, 1.95, 1.95]}, "by_charge": {"0": {"is_settled": false, "nearest_atoms_Å": {"N": [1.91, 1.93, 2.26, 2.26]}, "guest_off_its_site_Å": 0.16, "largest_move_of_a_host_atom_Å": 0.22, "the_cell's_moment_μB": 2, "moment_on_the_guest_μB": 0.04, "highest_filled_orbital": {"eV": -0.19, "percent_on_the_guest": 2}, "lowest_empty_orbital": {"eV": 1.88, "percent_on_the_guest": 7}}, "-1": {"is_settled": false, "nearest_atoms_Å": {"N": [1.97, 1.97, 1.98, 2.36]}, "guest_off_its_site_Å": 0.19, "largest_move_of_a_host_atom_Å": 0.23, "the_cell's_moment_μB": 1, "moment_on_the_guest_μB": 0.02, "highest_filled_orbital": {"eV": 0.1, "percent_on_the_guest": 4}, "lowest_empty_orbital": {"eV": 2.53, "percent_on_the_guest": 5}}, "-2": {"is_settled": false, "nearest_atoms_Å": {"N": [2.0, 2.01, 2.02, 2.03]}, "guest_off_its_site_Å": 0.01, "largest_move_of_a_host_atom_Å": 0.08, "the_cell's_moment_μB": 0, "highest_filled_orbital": {"eV": 0.38, "percent_on_the_guest": 4}, "lowest_empty_orbital": {"eV": 4.94, "percent_on_the_guest": 0}}}}}, "structure": {"host": {"relaxed_in": "r²SCAN", "relaxed_by": "our DFT code", "cell": {"a": 3.184, "c": 5.184}, "sites": [["Ga", "2b", "1/3", "2/3", 0], ["N", "2b", "1/3", "2/3", 0.3768]], "starting_structure": "a calculated one from the Materials Project"}, "defect_in_r²SCAN": {"supercell_vectors_Å": [[9.552, 0.0, 0.0], [4.776, 8.272, 0.0], [0.0, 0.0, 10.369]], "the_16_nearest_atoms_from_the_guest_by_charge_Å": {"0, not settled": [["N", -0.04, 0.01, 2.01], ["N", 1.63, -0.96, -0.67], ["N", -0.04, 1.93, -0.65], ["N", -1.71, -0.97, -0.67], ["Ga", 1.54, -0.91, 2.57], ["Ga", 3.13, 0.01, 0.01], ["Ga", -0.04, 1.82, -2.58], ["Ga", 1.56, 2.74, 0.02], ["Ga", 1.55, -2.75, 0.0], ["Ga", 1.56, -0.93, -2.58], ["Ga", -0.04, 1.82, 2.58], ["Ga", -1.62, -0.91, 2.57], ["Ga", -1.61, -2.76, 0.01], ["Ga", -1.62, 2.75, 0.01], ["Ga", -1.63, -0.93, -2.6], ["Ga", -3.2, 0.02, 0.02]], "-1": [["N", -0.13, 1.81, -0.72], ["N", -0.15, -0.09, 1.95], ["N", 1.51, -1.03, -0.73], ["N", -1.88, -1.09, -0.76], ["Ga", 1.43, 2.65, -0.07], ["Ga", 3.02, -0.09, -0.07], ["Ga", -0.14, 1.72, 2.51], ["Ga", 1.42, -0.99, 2.51], ["Ga", -0.14, 1.75, -2.62], ["Ga", -1.69, 2.66, -0.06], ["Ga", 1.45, -1.0, -2.62], ["Ga", 1.46, -2.81, -0.06], ["Ga", -1.7, -0.99, 2.53], ["N", -0.14, -0.09, -3.3], ["Ga", -3.32, -0.05, -0.04], ["Ga", -1.71, -2.87, -0.04]], "-2": [["N", -1.62, -0.94, -0.65], ["N", 0.01, 1.89, -0.65], ["N", 1.64, -0.94, -0.65], ["N", 0.0, 0.0, 2.01], ["Ga", 0.0, 1.82, -2.54], ["Ga", -1.58, -0.92, -2.54], ["Ga", 1.59, -0.91, -2.54], ["Ga", 0.0, 1.8, 2.57], ["Ga", -1.56, -0.9, 2.57], ["Ga", -3.14, -0.02, -0.01], ["Ga", 1.56, -0.9, 2.57], ["Ga", -1.55, 2.73, -0.01], ["Ga", -1.58, -2.71, -0.01], ["Ga", 1.6, -2.71, -0.01], ["Ga", 1.57, 2.73, -0.01], ["Ga", 3.15, -0.01, -0.01]]}}}, "notes": {"on all the methods": ["Charges from 0 to −2 were calculated, in a supercell of 72 atoms whose images lie 9.6 Å apart. There, at one mean-value k-point, away from Γ, VASP relaxed 31 defect structures with PBEsol, and then, with r²SCAN, the best at each charge that the defect held. A relaxation stops, often at its first step in the second functional, once it is predicted to gain under 4 meV more in the first or 8 meV in the second (16 after its first step), and that gain is counted. One that runs out of steps may have up to 50 meV left. The size correction (after Kumagai and Oba) uses a static permittivity of 9.6 to 10.6 by axis. Of the structures in PBEsol, 20 began from random distortions, at charges of 0, −1 and −2. Where PBEsol left other forms near the best there, the lowest few were relaxed in r²SCAN too. That stage found no clearly lower state that is counted.", "No run was made at a positive charge, since the search stops where PBEsol shows no level of the defect's own for more holes, so such a state isn't ruled out.", "Only the nearest neighbours are listed, so longer bonds may be left out.", "Every value leaves out spin–orbit coupling, which in r²SCAN hardly changes the host's gap.", "The host was relaxed with its symmetry kept. On a coarser k-mesh that both codes took, VASP's gap with the supercell's PAW files differs from our DFT code's in HSE06 by −0.009 eV (−0.3%), and in DD-RSH-CAM by −0.003 eV (−0.1%).", "DD-RSH-CAM's share of exact exchange comes from the electronic permittivity in r²SCAN, and wasn't made self-consistent. Fitted to the screening in the random-phase approximation on r²SCAN's bands, its inverse range is 1.44 Å⁻¹.", "The search can still miss a lower structure. In 91 settled defects of a random sample, twelve further random starting structures at each charge that they held lowered the least energy at some Fermi level by over 0.1 eV in 11, in r²SCAN's first supercell. The median of those falls was 0.4 eV (17% of the gap), and the largest 1.9 eV. Counting unstable charges too, 27 of 424 states fell by over 0.1 eV. This record's values include no such further random structures.", "To scale any error here, 0.1 eV is 3.1% of this crystal's gap in HSE06. The tests and other runs of ours that the methods' notes cite mostly used earlier builds of the programs."], "on r²SCAN": ["Aligned by the mean electrostatic potential, HSE06's valence-band top lies 0.56 eV below r²SCAN's, and its conduction-band bottom 0.32 eV above r²SCAN's, whose gap is 2.33 eV with the supercell's settings. Unless it is said below, a deep level stays put while those edges move, so its depth changes by that edge's shift.", "With r²SCAN, VASP also relaxed the states that are stable or nearly so in a larger supercell, of 140 atoms whose images lie 12.2 Å apart, and corrected them likewise. That changed their energies by +0.21 eV at 0, +0.16 eV at −1, +0.19 eV at −1 with the hole trapped and −0.09 eV at −2. The results include those changes, while the structures and the relaxation that follows a capture are the first cell's. Any other charge takes the change of the nearest one that was repeated without a trapped carrier. Counting from the valence-band top, the first cell alone gave (0/−1) unsettled at 0.22 eV; (−1/−2) at 1.60 eV. A still larger cell might move (−1/−2) by up to as much again, either way.", "At the level (−1/−2) the hole is localised on a single N (one with 3 Ga and 1 Li neighbours). Its energy is taken from the orbital that it empties, in the distorted cell with that orbital filled, since r²SCAN would spread it out, and moves with the valence-band top from r²SCAN to HSE06. At a charge of 0 the hole has a wide orbital made of the band's own states, so that hole's energy is counted from the valence-band top, and moves with it from r²SCAN to HSE06. It isn't clear whether one of its orbitals shifts with a band edge from r²SCAN to HSE06, which leaves its donor level unsettled.", "At a charge of −2, it has 4 N at 1.99 to 2.01 Å, where Ga had 4 N at 1.95 Å. At a charge of 0, with two unpaired electrons and 59% of the atoms' spin on four N, it has 4 N at 2.01 to 2.08 Å, where Ga had 4 N at 1.95 Å. At a charge of −1 the defect has the localised hole. 51% of its orbital is on one N, with 20% in all on three more N nearby. The first N's 3 bonds to Ga, of 1.89 Å, lengthen by 0.04 Å, and its bond to Li, of 1.99 Å, lengthens by 0.31 Å.", "The following capture's numbers are only for information, and aren't settled, since the carrier is loosely trapped, and in an earlier test in GaN such a one's emission came out 0.8 eV too low, or 23% of its gap. At a charge of −1 the defect can capture an electron from the conduction-band bottom, which frees 1.90 eV. The atoms then move, by 1.5 amu^½ Å in mass-weighted distance, and give 0.62 eV to phonons, so the emission peaks at 1.28 eV. Of that relaxation, 0.19 eV is the correction for the cell's size, mostly for the ions' polarisation beyond it. The motion and its forces are only those within the cell. By the forces that set off that motion, the phonons' mean energy is 57 meV, and so the Huang–Rhys factor is 11. That makes the band 0.44 eV wide at half its height in the cold, and 0.49 eV at 300 K. The two states' parabolas cross 0.66 eV up, which is the classical barrier to capture without light. Any error in HSE06's gap passes into these energies.", "At a charge of 0 the second hole comes out 1.11 eV less deep than the first, but from plain r²SCAN, which tends to spread such carriers. So that charge may well lie lower, and its energy and levels aren't settled.", "These numbers aren't settled, and are only for information. With the Fermi level at the valence-band top, the formation energy came out at 4.88 eV at a charge of 0. Counted from the valence-band top, the runs put the level (0/−1) at 0.20 eV.", "N₂ is taken as no richer than at 1000 K and 1 bar, and all else is at 0 K. With the Fermi level less than 0.02 eV below the conduction-band bottom its energy is below zero, so it would form until it had pushed the Fermi level back.", "In GaN, two holes that spread as far over their neighbours as this one still came out about 0.2 eV too deep, or 6% of its gap, in the larger supercell. HSE06 often makes so wide a gap too narrow, by a few tenths of an eV or, in the widest, by over 2 eV, so levels may lie further from one edge or both than is given, and one just inside the true gap may be missed. The edges' error also passes into the formation energies of charged states, and of those with a shallow or localised carrier.", "The chemical potentials rest on energies at 0 K in r²SCAN, by our DFT code, of the elements, the host and any competing phases, each relaxed within its symmetry and searched for lower magnetic states in small cells. Those phases were picked from lists of known and predicted crystals by earlier calculations and learned potentials' estimates, so one may have been missed. Unmeasured cells that seem to be only the host with a little of the guest weren't counted."], "on HSE06": ["Our DFT code then relaxed the perfect cell and four of the defect's structures in HSE06, on the same lattice. The perfect cell's atoms hardly moved. The valence-band top and the gap of 3.21 eV are HSE06's by our DFT code for the crystal's own cell, whose atoms were relaxed likewise, but on a k-mesh and with its symmetry kept. That hardly changed the gap.", "The study in r²SCAN has these doubts. At a charge of 0 the second hole comes out 1.11 eV less deep than the first, but from plain r²SCAN, which tends to spread such carriers. So that charge may well lie lower, and its energy and levels aren't settled. The hybrid started only from its structures, so a level beside a charge of 0 isn't settled here either.", "At each structure's end our DFT code searched for a lower electronic state, with the net spin free. The atoms were held in that search, so it can miss a state that is lower only once they have moved. For the states that count it found none more than 0.03 eV lower.", "With r²SCAN, VASP also relaxed the states that are stable or nearly so in a larger supercell, of 140 atoms whose images lie 12.2 Å apart, and corrected them likewise. That changed their energies by +0.21 eV at 0, +0.19 eV at −1 and −0.09 eV at −2. HSE06 wasn't run in that cell, and its energies at those charges are given the same changes. A still larger cell might move a level by up to as much again, either way. Any other charge takes the change of the nearest one that was repeated without a trapped carrier. Where its own hole is spread and not trapped, that state takes the change of the one without it.", "As the Fermi level rises through the gap, the defect's charge seems to go from 0 to −1, then −2. (0/−1) isn't settled, and came out 0.60 eV above the valence-band top and 2.62 eV below the conduction-band bottom. (−1/−2) lies 1.07 eV above the valence-band top and 2.14 eV below the conduction-band bottom. No positive state was found to be stable in the gap.", "Counting from the valence-band top, the study from r²SCAN's energies, in the same gap, has (0/−1) unsettled at 0.20 eV; (−1/−2) at 1.31 eV. That study's energy at a charge of −1 isn't plain r²SCAN's, whose self-interaction tends to spread a carrier. The trapped hole's energy is taken from its orbital, as calculated in the same structure without that carrier. Not all of that study's levels are settled.", "At a charge of −2, it has 4 N at 2.00 to 2.03 Å, where Ga had 4 N at 1.95 Å. At a charge of −1, with one unpaired electron and 63% of the atoms' spin on one N, it has 4 N at 1.97 to 2.32 Å, where Ga had 4 N at 1.95 Å. At a charge of 0, with two unpaired electrons and 58% of the atoms' spin on two N, it has 4 N at 1.97 to 2.16 Å, where Ga had 4 N at 1.95 Å.", "The defect's own relaxation in HSE06 gained 0.14 eV at 0, 0.01 eV at −1 and 0.02 eV at −2. With self-interaction taken out, the study in r²SCAN traps a hole 1.31 eV from the valence-band top, at a charge of −1. Methods can differ by half an eV or more on such a carrier, even on one structure.", "At a charge of −1 the defect can capture an electron from the conduction-band bottom, which frees 2.14 eV. The atoms then move, by 1.6 amu^½ Å in mass-weighted distance, and give 0.65 eV to phonons, so the emission peaks at 1.49 eV. Of that relaxation, 0.15 eV is the correction for the cell's size, mostly for the ions' polarisation beyond it. The motion and its forces are only those within the cell. By the forces that set off that motion, the phonons' mean energy is 56 meV, and so the Huang–Rhys factor is 12. That makes the band 0.45 eV wide at half its height in the cold, and 0.51 eV at 300 K. The two states' parabolas cross 0.85 eV up, which is the classical barrier to capture without light. Any error in HSE06's gap passes into these energies. Stiff modes rule the phonons' mean energy, so the Huang–Rhys factor is a lower bound. This hybrid's light, as it's calculated here, wasn't checked against measurement.", "HSE06 often makes so wide a gap too narrow, by a few tenths of an eV or, in the widest, by over 2 eV, so levels may lie further from one edge or both than is given, and one just inside the true gap may be missed.", "The search can miss holes that are trapped on separate anions, and the hybrid was given a further start for them only where its notes say so, on one choice of atoms. So a state with several holes may lie lower than any here, by some tenths of an eV or more, which would move or add levels on the valence band's side."], "on DD-RSH-CAM": ["Our DFT code then relaxed the perfect cell and four of the defect's structures in DD-RSH-CAM, on the same lattice. The perfect cell's atoms hardly moved. The valence-band top and the gap of 3.63 eV are DD-RSH-CAM's by our DFT code for the crystal's own cell, whose atoms were relaxed likewise, but on a k-mesh and with its symmetry kept. That hardly changed the gap. DD-RSH-CAM's share of exact exchange falls from 100% at short range to 18% at long range, which is the inverse of the crystal's electronic permittivity, and is half way between at 0.3 Å.", "The study in r²SCAN has these doubts. At a charge of 0 the second hole comes out 1.11 eV less deep than the first, but from plain r²SCAN, which tends to spread such carriers. So that charge may well lie lower, and its energy and levels aren't settled. The hybrid started only from its structures, so a level beside a charge of 0 isn't settled here either.", "At each structure's end our DFT code searched for a lower electronic state, with the net spin free. The atoms were held in that search, so it can miss a state that is lower only once they have moved. For the states that count it found none more than 0.03 eV lower.", "With r²SCAN, VASP also relaxed the states that are stable or nearly so in a larger supercell, of 140 atoms whose images lie 12.2 Å apart, and corrected them likewise. That changed their energies by +0.21 eV at 0, +0.19 eV at −1 and −0.09 eV at −2. DD-RSH-CAM wasn't run in that cell, and its energies at those charges are given the same changes. A still larger cell might move a level by up to as much again, either way. Any other charge takes the change of the nearest one that was repeated without a trapped carrier. Where its own hole is spread and not trapped, that state takes the change of the one without it.", "As the Fermi level rises through the gap, the defect's charge seems to go from 0 to −1, then −2. (0/−1) isn't settled, and came out 1.07 eV above the valence-band top and 2.57 eV below the conduction-band bottom. (−1/−2) lies 1.56 eV above the valence-band top and 2.07 eV below the conduction-band bottom. No positive state was found to be stable in the gap.", "Counting from the valence-band top, the study from r²SCAN's energies, in HSE06's gap of 3.2 eV, has (0/−1) unsettled at 0.20 eV; (−1/−2) at 1.31 eV. That puts (−1/−2) 1.90 eV below HSE06's conduction-band bottom. That study's energy at a charge of −1 isn't plain r²SCAN's, whose self-interaction tends to spread a carrier. The trapped hole's energy is taken from its orbital, as calculated in the same structure without that carrier. Not all of that study's levels are settled.", "At a charge of −2, it has 4 N at 2.00 to 2.03 Å, where Ga had 4 N at 1.95 Å. At a charge of −1, with one unpaired electron and 69% of the atoms' spin on one N, it has 4 N at 1.97 to 2.36 Å, where Ga had 4 N at 1.95 Å. At a charge of 0, with two unpaired electrons and 70% of the atoms' spin on two N, it has 4 N at 1.91 to 2.26 Å, where Ga had 4 N at 1.95 Å.", "The defect's own relaxation in DD-RSH-CAM gained 0.29 eV at 0, 0.15 eV at −1 and 0.02 eV at −2. With self-interaction taken out, the study in r²SCAN traps a hole 1.31 eV from the valence-band top, at a charge of −1. Methods can differ by half an eV or more on such a carrier, even on one structure.", "At a charge of −1 the defect can capture an electron from the conduction-band bottom, which frees 2.07 eV. The atoms then move, by 1.8 amu^½ Å in mass-weighted distance, and give 0.76 eV to phonons, so the emission peaks at 1.31 eV. Of that relaxation, 0.16 eV is the correction for the cell's size, mostly for the ions' polarisation beyond it. The motion and its forces are only those within the cell. By the forces that set off that motion, the phonons' mean energy is 55 meV, and so the Huang–Rhys factor is 14. That makes the band 0.48 eV wide at half its height in the cold, and 0.54 eV at 300 K. The two states' parabolas cross 0.56 eV up, which is the classical barrier to capture without light. Any error in DD-RSH-CAM's gap passes into these energies. Stiff modes rule the phonons' mean energy, so the Huang–Rhys factor is a lower bound. This hybrid's light, as it's calculated here, wasn't checked against measurement.", "The search can miss holes that are trapped on separate anions, and the hybrid was given a further start for them only where its notes say so, on one choice of atoms. So a state with several holes may lie lower than any here, by some tenths of an eV or more, which would move or add levels on the valence band's side."]}, "run_times": ["HSE06 single point, with a search for lower states, in our DFT code, 2 runs (72 atoms): 9 to 16 s each on one H200.", "HSE06 relaxation, with a search for lower states, in our DFT code, 5 runs (72 atoms): 14 to 34 s each on one H200.", "HSE06 band edges of the host in our DFT code (4 atoms): 6 s on 16 vCPUs (AMD EPYC).", "HSE06 relaxation of the host's own cell in our DFT code (4 atoms): 14 s on 8 vCPUs (Intel Xeon).", "HSE06 band edges of the host in our DFT code (4 atoms): 13 s on 8 vCPUs (AMD EPYC).", "DD-RSH-CAM single point, with a search for lower states, in our DFT code, 2 runs (72 atoms): 13 to 29 s each on one H200.", "DD-RSH-CAM relaxation, with a search for lower states, in our DFT code, 5 runs (72 atoms): 16 to 51 s each on one H200.", "DD-RSH-CAM band edges of the host in our DFT code (4 atoms): 7 s on 16 vCPUs (AMD EPYC).", "DD-RSH-CAM relaxation of the host's own cell in our DFT code (4 atoms): 15 s on 8 vCPUs (AMD EPYC).", "DD-RSH-CAM band edges of the host in our DFT code (4 atoms): 21 s on 8 vCPUs (Intel Xeon).", "HSE06 single point of a reference in our DFT code, 2 runs (1 to 4 atoms): 15 to 38 s each on 8 vCPUs (AMD EPYC, Intel Xeon).", "r²SCAN single point, with a search for lower states, in our DFT code, 4 runs (72 atoms): 54 to 251 s each on 8 vCPUs (AMD EPYC, Intel Xeon).", "r²SCAN single point of a reference in our DFT code, 2 runs (1 to 4 atoms): 4 to 6 s each on 8 vCPUs (AMD EPYC, Intel Xeon)."]}